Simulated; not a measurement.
{"formula": "BaZnSn2Se6", "space_group": "C2/c", "property": "Mössbauer parameters", "of": {"nucleus": "119Sn"}, "method": {"name": "r²SCAN+rVV10", "program": "dft", "known_error": "In our tests its isomer shifts missed 27 measured ones by 0.12 mm/s on average, and its splittings were typically a quarter off, and too large for tin(II)."}, "notes": ["The parameters are for atoms at rest. Velocities are for the γ ray of 23.87 keV. The splitting has the sign of eQVzz, for the excited level's tabulated quadrupole moment Q of −132 mb (Stone, IAEA, INDC(NDS)-0833, 2021).", "The isomer shift is against CaSnO₃ or SnO₂, from the density at the nucleus by a straight line that is fitted to the measured shifts of 27 sites. How well it ranks similar crystals hasn't been tested.", "Spin–orbit coupling is left out, which can move the gradients at and beside Sn. In our tests it moved some heavy elements' by next to nothing, and Bi's in Bi₂Se₃ by over half."], "caution": "The crystal's structure or ground state is in some doubt; see the notes after the results.", "values": {"sites": {"Sn": {"isomer_shift_mm_per_s": 1.7, "quadrupole_splitting_mm_per_s": -1.32, "Vzz_1e21_V_per_m2": 14.7, "asymmetry": 0.74, "Vzz_axis": "at 85° to its shortest bond (to Se)"}}}, "structure": {"cell": {"a": 14.266, "b": 12.374, "c": 7.294, "beta": 113.38}, "sites": [["Ba", "4e", 0, 0.1948, 0.25], ["Zn", "4e", 0, 0.656, 0.25], ["Sn", "8f", 0.2224, 0.0997, 0.8212], ["Se", "8f", 0.091, 0.4207, 0.0932], ["Se", "8f", 0.1209, 0.0307, 0.0191], ["Se", "8f", 0.1518, 0.2827, 0.6861]], "relaxed_in": "r²SCAN+rVV10", "starting_structure": "a calculated one from the Alexandria database"}, "ground_state": {"method": "r²SCAN+rVV10", "program": "dft", "energy_above_hull_meV_per_atom": 82, "magnetic_order": "none"}, "notes_on_the_results": {"notes": ["By Löwdin's projections, Sn's valence shell holds 1.28 s and 2.03 p electrons, of which the p orbital along the axis of Vzz holds 0.63 electrons, and the two across it 0.70 each on average. These counts move charge from anions to cations, so they compare only between sites with like neighbours, and to about 0.03 electron. In our tests an imbalance of under 0.2 electron followed the gradient poorly. In a few test crystals an s electron was worth about +3.6 mm/s of shift, and a p electron −0.4.", "The remaining notes are on the crystal's structure and ground state.", "At its size, the gap in r²SCAN+rVV10 is typically 20 to 40% too narrow, by our tests, and can be under half the real one."]}, "run_times": {"this_property": ["r²SCAN+rVV10 single point with electric field gradients (20 atoms, 75 k-points): 21 s on 16 vCPUs (AMD EPYC).", "r²SCAN+rVV10 single point (20 atoms, 75 k-points): 34 s on 16 vCPUs (Intel Xeon).", "Together these used 15 vCPU-minutes."]}}